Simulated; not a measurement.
{"formula": "NaBa3US6", "space_group": "R-3c", "property": "altermagnetism and spin splitting", "method": {"name": "r²SCAN+rVV10", "program": "dft", "known_error": "Its classing of a given order agreed with a second analysis for all 137 antiferromagnets in our tests, and r²SCAN overstated the largest splitting by 40% in the one metal that we set against photoemission (Yang et al., arXiv:2405.12575)."}, "notes": ["These values belong to the calculated collinear order, which may well not be the real one, and another order would have others.", "The remaining notes are on the crystal's structure and ground state.", "A partly filled 5f shell has several states in r²SCAN, and a calculation can end in one that is up to 0.1 eV per atom above the lowest, with another gap and another ranking of the magnetic orders.", "The moments on uranium are the spins alone, without the orbital moment, which opposes the spin and is usually as large or larger. The real moments on uranium, and their order, may be quite different, or they may vanish.", "r²SCAN puts the filled 5f levels of uranium too high and the empty ones too low, so the real gap may be much wider than r²SCAN's.", "With spin–orbit coupling a gap in r²SCAN+rVV10 is usually too narrow, so it needn't be nearer the real one than the gap without.", "r²SCAN+rVV10 can choose the wrong magnetic order, or give one to a crystal that really has none."], "caution": "Some of these results are doubtful; see the notes after them.", "structure": {"cell": {"a": 12.177, "c": 14.316}, "sites": [["Na", "6a", 0, 0, 0.25], ["Ba", "18e", 0.371, 0, 0.25], ["U", "6b", 0, 0, 0], ["S", "36f", 0.026, 0.186, 0.3932]], "relaxed_in": "r²SCAN+rVV10", "starting_structure": "a guess, made by putting other elements into another crystal's structure, and relaxing or resizing it with learned potentials"}, "values": {"is_altermagnet": true, "largest_spin_moment_within_a_sphere_μB": 1.17, "wave_type": "g", "mean_splitting_in_the_top_1_eV_of_filled_states_eV": 0.009, "mean_splitting_in_the_bottom_1_eV_of_empty_states_eV": 0.009, "largest_splitting_in_those_filled_states_eV": 0.077, "is_clearly_below_other_sorts_of_order": false, "best_other_order_less_best_altermagnet_meV_per_magnetic_atom": -0.4}, "ground_state": {"method": "r²SCAN+rVV10", "program": "dft", "energy_above_hull_meV_per_atom": 0, "magnetic_order": "antiferromagnetic"}, "notes_on_the_results": {"notes": ["In the calculated order, spins are opposed in all of the U–U pairs at 7.16 Å and in all at 7.42 Å. The real crystal's pattern can be another.", "It is an altermagnet, of g-wave type. No translation or inversion takes one spin's atoms to the other's, but a twofold rotation does. So the two spins' bands are split, with a sign that changes across four surfaces through Γ. Of the orders that were searched, the best that isn't an altermagnet lies within 0.5 meV per U of it, which is too close to rank. That compares the best order of each sort on the structure and k-points of the search's rougher runs, and so leaves out what each gains by relaxing. An order that alternates from cell to cell is no altermagnet. For each of the 3 distinct ways to double the cell, the one that is most like this order was also run, with no atom moved from this order's own relaxed structure. The lowest of those, which alternates across the (021) planes, lies within 0.5 meV per U of it, which is too close to rank. The energy that is given for the best other order counts the lowest of the doubled cells too.", "The splittings leave out spin–orbit coupling, and are between each band and the same band of the other spin at its k-point. A mean splitting is over a mesh of 251 k-points that is skewed to keep off the planes where symmetry allows no splitting. The largest splitting found in the top 1 eV of the filled states is 0.077 eV, between −1.06 and −0.98 eV from the valence top, at a point near k = (0.5, 0.17, 0.33). Bands are paired in order of energy, which understates a splitting where they cross. Here k is in the reciprocal axes of the conventional cell.", "The remaining notes are on the crystal's structure and ground state.", "The spins lie 7.2 Å or more apart and hardly couple, so they would be paramagnetic at all but the lowest temperatures."]}, "run_times": {"this_property": ["r²SCAN+rVV10 single point with band energies (22 atoms, 80 k-points, bands at 125 k-points, spin-polarised): 2.4 min on 16 vCPUs (Intel Xeon).", "r²SCAN+rVV10 single point, 4 runs (spin-polarised): from 23 s (22 atoms, 32 k-points) to 46 s (44 atoms, 16 k-points) on 16 vCPUs (Intel Xeon), summing to 2.5 min.", "Together these used 78 vCPU-minutes."]}}